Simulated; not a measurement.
{"formula": "Rb4FeS4", "space_group": "P4_2/nmc", "property": "relaxed structure and formation energy", "method": {"name": "r²SCAN+rVV10", "program": "dft"}, "notes": ["A learned potential took the relaxation's first steps, and DFT finished it. No distortion of lower symmetry was looked for, except any that an order of spins or orbitals brings, so the crystal may be unstable against one.", "The hull is built from a list of measured and predicted phases of these elements, in the same method. Most of those were relaxed by a learned potential and then loosely by DFT, which in a few left the potential's cell as it was.", "In our tests the cohesive energies of 22 transition metals missed by 0.4 eV per atom on average, and a compound carries its elements' errors in proportion.", "The formation energy is relative to bcc Rb, ferromagnetic bcc Fe and orthorhombic S₈.", "Our list of phases has no other structure of this formula, so none was compared.", "r²SCAN+rVV10 can choose the wrong magnetic order, or give one to a crystal that really has none."], "caution": "Some of these results are doubtful; see the notes after them.", "structure": {"origin_choice": 2, "cell": {"a": 9.16, "c": 6.708}, "sites": [["Rb", "8g", 0.25, 0.0252, 0.597], ["Fe", "2a", 0.75, 0.25, 0.75], ["S", "8g", 0.25, 0.5411, 0.0871]], "relaxed_in": "r²SCAN+rVV10", "before_relaxation": {"source": "a calculated one from the Alexandria database", "space_group": "P4_2/nmc", "origin_choice": 2, "cell": {"a": 9.315, "c": 6.825}, "sites": [["Rb", "8g", 0.25, 0.024, 0.5926], ["Fe", "2a", 0.75, 0.25, 0.75], ["S", "8g", 0.25, 0.5439, 0.0882]]}}, "values": {"formation_energy_eV_per_atom": -1.103, "energy_above_hull_meV_per_atom": 69, "cohesive_energy_eV_per_atom": 3.39, "band_gap_eV": 0.2, "gap_is_direct": false, "least_direct_gap_eV": 0.3, "density_g_per_cm3": 3.1, "volume_Å3_per_atom": 31.27, "magnetic_order": "ferromagnetic", "kind_of_order_is_decided_in_this_method": true, "net_moment_μB_per_formula_unit": 4.0, "dimensions_of_bonding": 3, "is_polar": false, "nearest_neighbours_Å": {"Fe–S": 2.2, "Rb–S": 3.34}, "neighbours": {"Rb": "6 S at 3.34 to 3.47 Å and 1 Fe at 3.43 Å", "Fe": "4 S at 2.20 Å [FeS₄ tetrahedron, angles 104 to 121°]", "S": "1 Fe at 2.20 Å and 6 Rb at 3.34 to 3.47 Å"}, "lowest_mixture_of_other_formulas": [{"formula": "Rb3FeS3", "space_group": "Cmce", "share_of_atoms": 0.778, "formation_energy_eV_per_atom": -1.191, "structure_is_from": "the Materials Project"}, {"formula": "Rb2S2", "space_group": "P-62m", "share_of_atoms": 0.222, "formation_energy_eV_per_atom": -1.103, "structure_is_from": "the Materials Project"}], "energy_above_that_mixture_meV_per_atom": 69}, "notes_on_the_results": {"notes": ["The relaxed crystal is itself among the listed phases, one from Alexandria.", "The band gap is indirect, from Γ to Z. Both edges of the gap belong to the majority spin. The least direct gap within one spin lies at a point near k = (0, 0, 0.29). Here k is in the reciprocal axes of the conventional cell.", "Calculated moments can open a gap as narrow as this crystal's in one that is really a metal, as r²SCAN's do in TaSe₂, though a real gap may also be wider."], "on_the_method": {"known_error": "On compounds with a large volume per atom in our tests, it missed measured formation enthalpies by 0.06 eV per atom and volumes by 1.7% on average. Its competing phases and elements may have used any of our builds. Put on one zero, their energies agreed within 0.13 meV per atom in nine of ten, but about one magnetic run in fifty ended in another state."}}, "run_times": {"relaxation_and_ground_state": ["The learned potential PET-OMat, first guess at the structure, which DFT may not use (18 atoms): 9 s on 4 vCPUs (AMD EPYC).", "r²SCAN+rVV10 single point, 2 runs (18 atoms): 36 s (54 k-points, light settings) and 37 s (16 k-points, spin-polarised) on 4 vCPUs (Intel Xeon).", "r²SCAN+rVV10 single point, 13 runs (spin-polarised): from 6 s (18 atoms, 48 k-points, light settings) to 5.1 min (72 atoms, 24 k-points) on 16 vCPUs, summing to 11 min.", "r²SCAN+rVV10 relaxation (18 atoms, 54 k-points, spin-polarised, 5 steps): 44 s on 16 vCPUs (Intel Xeon).", "r²SCAN+rVV10 single point with band energies, 3 runs (18 atoms, 96 k-points, spin-polarised): from 19 s (bands at 5 k-points) to 82 s (bands at 48 k-points) on 16 vCPUs (Intel Xeon), summing to 2.3 min.", "Together these used 3.8 vCPU-hours."]}}